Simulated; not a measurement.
{"formula": "Li2CeN2", "space_group": "P-3m1", "property": "refractive index and optical absorption", "method": {"name": "r²SCAN by independent particles, moved to HSE06's gap, without excitons, local fields, phonons or spin–orbit coupling", "program": "dft", "known_error": "In our tests on 54 crystals with direct gaps over 1.2 eV, it missed the refractive index measured below the gap by 3% on average, while Abbe numbers were about a quarter too high, and absorption near the edge was often only half the measured."}, "notes": ["r²SCAN misplaces the f levels of Ce, so the transitions from or to them are unreliable.", "The onsets share the error of HSE06's gap. In our three tests on gaps that end in an empty f level, HSE06 without spin–orbit coupling lay 0 to 1.1 eV above the measured optical gap.", "The remaining notes are on the crystal's structure and ground state.", "The gap in r²SCAN is typically 20 to 30% too narrow, by our tests."], "values": {"refractive_index_at_long_wavelengths": 2.59, "electronic_permittivity": 6.7, "refractive_index_at_589_nm": 2.82, "refractive_index_at_589_nm_by_polarisation": {"across c": 2.94, "along c": 2.56}, "birefringence_at_long_wavelengths": 0.309, "birefringence_at_589_nm": 0.377, "abbe_number": 7.4, "onset_of_direct_absorption_at_1_per_μm_eV": 2.83, "onset_above_band_gap_eV": 0.12, "onset_of_direct_absorption_at_10_per_μm_eV": 3.07, "direct_absorption_at_589_nm_per_μm": 0, "efficiency_of_an_ideal_solar_cell_0.5_μm_thick_by_direct_absorption_percent": 6.3}, "structure": {"cell": {"a": 3.575, "c": 5.44}, "sites": [["Li", "2d", "1/3", "2/3", 0.396], ["Ce", "1a", 0, 0, 0], ["N", "2d", "1/3", "2/3", 0.7726]], "relaxed_in": "r²SCAN", "starting_structure": "a calculated one from the Materials Project"}, "ground_state": {"method": "r²SCAN", "program": "dft", "energy_above_hull_meV_per_atom": 0, "magnetic_order": "none"}, "notes_on_the_results": {"notes": ["Every transition is moved up by 1.12 eV, which makes the least direct gap 2.80 eV, as in HSE06. The band gap in HSE06 is 2.71 eV, and without phonons nothing is absorbed between the two.", "The transition across r²SCAN's least direct gap, at K, is weak: its Kane energy 2|p|²/m is 0.14 eV, as a mean over polarisations (0.00 across c and 0.42 along c). No transition at that point up to 3.0 eV higher has a mean Kane energy of 1 eV.", "Some polarisation reaches 1 per μm at 2.80 eV, and at 2.95 eV all of them do, a spread of 0.15 eV. By axis, it is first reached at 2.95 eV across c and 2.80 eV along c.", "Up to 10 eV, the mean ε₂, smoothed, has 5 peaks, of which the lowest in energy and the most prominent are 8.4 at 3.6 eV, 8.0 at 4.5 eV, 7.0 at 5.6 eV and 6.1 at 8.4 eV.", "Sunlight (AM1.5G) offers 3.9 mA/cm² above the band gap of 2.71 eV, of which a film 500 nm thick on a mirror, with no reflection at its front, absorbs 2.8 by direct transitions. With only the radiative loss of a perfect absorber with that gap, a film's efficiency would be 6.3%."]}, "run_times": {"this_property": ["HSE06 single point with band energies (5 atoms, 288 k-points, bands at 1 k-point): 24 s on 16 vCPUs (AMD EPYC).", "r²SCAN single point with independent-particle optics, 2 runs (5 atoms, 288 k-points): 6 s (1 k-point for the optics, 20 empty bands) and 24 s (27 empty bands) on 4 vCPUs (AMD EPYC).", "Together these used 8.4 vCPU-minutes."]}}